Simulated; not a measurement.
{"material": "amorphous Ta₀.₈B₀.₂O₂.₃ on GaN", "family": "amorphous insulators on GaN and silicon carbide", "design": {"channel": "GaN", "host": "Ta", "guest": "B", "share": 0.2, "nitrogen": 0}, "what": "one cell of amorphous Ta₀.₈B₀.₂O₂.₃", "formula": "Ta24B6O69", "method": "Quenched from the melt with the learned potential PET-MAD, which also gave the vibrations, and relaxed with its cell in r²SCAN (our DFT code). The gap with vibrations is from one snapshot, so its difference from the gap at rest is noisy. A gap is at Γ. It passes over one filled level for every 20 anions, and up to as many empty ones that are spread over fewer than ten atoms. The optical permittivity is from r²SCAN in VASP.", "check_against_measurements": {"summary": "Barriers for holes were compared with 18 photoemission values from three groups, mostly of simple oxides on GaN. A change of insulator within one group's values was 0.63 eV off, against 1.03 eV for predicting no change, but among the metal oxides alone it was hardly better than predicting no change. Barriers for electrons failed the same check (1.6 eV off, no better than no change), and oxynitrides, the interface's own dipole and the other properties are unchecked.", "properties": {"barrier for holes": {"bar": "missed, with an error in a change of 0.63 eV, where 0.5 was allowed and predicting no change gives 1.03", "least_change_taken_as_resolved": "0.65 eV"}}, "failed": {"barrier for electrons": "an error in a change of 1.63 eV, against a bar of 0.50 and 1.60 for predicting no change"}}, "known_limit": "Against 12 measured cases on GaN and SiC, ten of this method's conduction edges were within about 0.8 eV, as often high as low. MgO's was about 3 eV too low, and that of an oxide of Al and Ti 1.5 eV too high. So a change in the barrier for electrons between insulators was no better than predicting none.", "caveats": ["By our own rule, a cell is partly crystallised if its cations' strongest Bragg peak is over half a perfect crystal's. Glassy ones have 0.15 to 0.4 of it, and some lie between.", "The hybrid's gaps of these glasses can miss those of real films by about 2 eV either way. Silica's is 9.9 eV against a measured 8.9 (Afanas'ev and Stesmans, 2000), and MgO's barriers on GaN are 2.3 eV for holes and 0.1 for electrons, against a measured 1.2 and 2.8 (Supardan and colleagues, 2019)."], "quench_ps": 13.8, "partly_crystallised": false, "density_g_cm3": 6.215, "optical_permittivity_zz": 3.687, "gap_ev": {"r2scan": 3.996, "hse06": 5.087, "dielectric_dependent_pbe0": 6.056, "dielectric_dependent_pbe0_with_vibrations": 5.692}, "cations": {"B": {"anions_around": 3.0, "median_bond_angstrom": 1.371}, "Ta": {"anions_around": 5.625, "median_bond_angstrom": 1.942}}, "largest_force_left_ev_angstrom": 0.054, "structure_from_learned_potential": {"lattice_angstrom": [[11.426, 0.0, 0.0], [0.0, 11.426, 0.0], [0.0, 0.0, 11.426]], "sites_fractional": [["O", 0.0672, 0.6037, 0.6023], ["Ta", 0.1556, 0.5834, 0.9685], ["O", 0.7344, 0.7904, 0.6693], ["O", 0.6955, 0.078, 0.4873], ["Ta", 0.7331, 0.4401, 0.4592], ["O", 0.0769, 0.0874, 0.6315], ["O", 0.5537, 0.0655, 0.2968], ["Ta", 0.187, 0.646, 0.4842], ["O", 0.2454, 0.9826, 0.0506], ["O", 0.9021, 0.1211, 0.7784], ["Ta", 0.9226, 0.2499, 0.888], ["O", 0.2988, 0.5686, 0.3745], ["O", 0.4804, 0.8645, 0.6592], ["O", 0.5649, 0.6182, 0.6911], ["O", 0.7576, 0.6136, 0.4675], ["Ta", 0.3531, 0.9605, 0.7188], ["Ta", 0.4169, 0.211, 0.8241], ["Ta", 0.6052, 0.4594, 0.6967], ["O", 0.9117, 0.8245, 0.7751], ["Ta", 0.2039, 0.1326, 0.983], ["O", 0.3542, 0.8122, 0.1028], ["O", 0.2681, 0.4956, 0.5739], ["O", 0.2199, 0.3727, 0.2195], ["B", 0.0008, 0.3921, 0.3878], ["O", 0.1783, 0.5124, 0.8138], ["O", 0.1571, 0.6368, 0.1287], ["O", 0.1192, 0.4328, 0.0202], ["O", 0.64, 0.5093, 0.3033], ["O", 0.8314, 0.9159, 0.0336], ["O", 0.3277, 0.5983, 0.9772], ["O", 0.4768, 0.0798, 0.7448], ["O", 0.7442, 0.4009, 0.6216], ["B", 0.8295, 0.7485, 0.725], ["O", 0.9962, 0.4926, 0.2013], ["O", 0.5695, 0.5565, 0.0617], ["O", 0.2918, 0.0706, 0.8385], ["O", 0.7618, 0.2158, 0.9217], ["O", 0.6889, 0.4839, 0.8396], ["O", 0.8602, 0.7895, 0.4199], ["O", 0.4258, 0.3924, 0.3574], ["Ta", 0.7014, 0.1356, 0.329], ["Ta", 0.4413, 0.6763, 0.0612], ["B", 0.3305, 0.9282, 0.113], ["O", 0.7114, 0.1629, 0.1571], ["O", 0.7841, 0.7277, 0.9378], ["O", 0.3952, 0.994, 0.1912], ["Ta", 0.201, 0.1881, 0.5995], ["O", 0.8977, 0.4255, 0.4354], ["Ta", 0.0569, 0.338, 0.1511], ["Ta", 0.2611, 0.3909, 0.3693], ["O", 0.0074, 0.3001, 0.3106], ["O", 0.9177, 0.408, 0.8386], ["O", 0.6738, 0.7507, 0.1551], ["O", 0.9367, 0.2779, 0.052], ["O", 0.3164, 0.8299, 0.8239], ["O", 0.8951, 0.959, 0.5954], ["O", 0.1376, 0.1898, 0.1207], ["Ta", 0.9486, 0.8182, 0.9595], ["B", 0.1968, 0.8304, 0.8272], ["O", 0.8431, 0.6395, 0.2781], ["O", 0.0817, 0.1933, 0.8886], ["O", 0.0863, 0.317, 0.6378], ["B", 0.5124, 0.0061, 0.2021], ["O", 0.2561, 0.7674, 0.5439], ["O", 0.301, 0.2621, 0.7069], ["O", 0.5055, 0.3439, 0.7589], ["O", 0.538, 0.7636, 0.9593], ["Ta", 0.661, 0.1183, 0.0047], ["O", 0.0126, 0.9611, 0.9068], ["O", 0.8228, 0.0177, 0.325], ["O", 0.4601, 0.6379, 0.2302], ["O", 0.4937, 0.6787, 0.4751], ["O", 0.9832, 0.7811, 0.1196], ["O", 0.5255, 0.1902, 0.9598], ["Ta", 0.8348, 0.5497, 0.888], ["O", 0.5688, 0.4664, 0.5169], ["Ta", 0.4782, 0.5539, 0.3704], ["O", 0.8012, 0.5241, 0.0566], ["Ta", 0.1382, 0.4701, 0.6644], ["O", 0.9851, 0.6237, 0.9444], ["O", 0.3151, 0.2492, 0.9595], ["O", 0.6591, 0.9808, 0.9077], ["O", 0.8466, 0.631, 0.7417], ["O", 0.6463, 0.8533, 0.4709], ["Ta", 0.6786, 0.847, 0.0092], ["Ta", 0.5825, 0.7598, 0.5935], ["Ta", 0.989, 0.9882, 0.7327], ["Ta", 0.6939, 0.5883, 0.1614], ["O", 0.7086, 0.2945, 0.3773], ["B", 0.8197, 0.6824, 0.3912], ["O", 0.2341, 0.2453, 0.4487], ["O", 0.1326, 0.7648, 0.9044], ["O", 0.1521, 0.9057, 0.7415], ["O", 0.1023, 0.4503, 0.4218], ["O", 0.5874, 0.9725, 0.1115], ["Ta", 0.0195, 0.6546, 0.2192], ["O", 0.295, 0.0458, 0.5911], ["Ta", 0.7908, 0.9373, 0.4706], ["O", 0.0868, 0.7014, 0.3601]]}, "structure_after_r2scan": {"lattice_angstrom": [[11.808, 0.14, -0.18], [0.14, 10.896, -0.231], [-0.18, -0.231, 11.455]], "sites_fractional": [["O", 0.0687, 0.6627, 0.5947], ["Ta", 0.1388, 0.6013, 0.9777], ["O", 0.7394, 0.7831, 0.6727], ["O", 0.7319, 0.0862, 0.4798], ["Ta", 0.7446, 0.4392, 0.4556], ["O", 0.0744, 0.0922, 0.6515], ["O", 0.574, 0.0525, 0.2952], ["Ta", 0.2021, 0.6811, 0.5026], ["O", 0.2705, 0.9851, 0.0467], ["O", 0.9009, 0.109, 0.7863], ["Ta", 0.9296, 0.2343, 0.9065], ["O", 0.3099, 0.5699, 0.4126], ["O", 0.496, 0.8679, 0.6367], ["O", 0.5709, 0.6195, 0.6761], ["O", 0.7532, 0.6231, 0.4641], ["Ta", 0.3582, 0.9521, 0.6915], ["Ta", 0.4216, 0.2136, 0.8143], ["Ta", 0.6113, 0.4541, 0.6877], ["O", 0.9024, 0.8273, 0.7882], ["Ta", 0.2239, 0.1371, 0.9766], ["O", 0.3587, 0.797, 0.1024], ["O", 0.2515, 0.5354, 0.6145], ["O", 0.2193, 0.3917, 0.2309], ["B", 0.0094, 0.4093, 0.4012], ["O", 0.1196, 0.5257, 0.8174], ["O", 0.1247, 0.678, 0.1304], ["O", 0.0975, 0.4431, 0.032], ["O", 0.6336, 0.5012, 0.2993], ["O", 0.784, 0.9452, 0.0172], ["O", 0.3043, 0.5615, 0.9974], ["O", 0.4716, 0.0849, 0.7161], ["O", 0.7493, 0.3929, 0.6131], ["B", 0.8335, 0.7427, 0.7291], ["O", 0.0079, 0.5157, 0.2245], ["O", 0.5599, 0.5256, 0.0629], ["O", 0.305, 0.0684, 0.828], ["O", 0.7718, 0.1983, 0.9298], ["O", 0.6943, 0.4863, 0.8296], ["O", 0.8862, 0.7724, 0.395], ["O", 0.4168, 0.3743, 0.3694], ["Ta", 0.7179, 0.1271, 0.3116], ["Ta", 0.4263, 0.6406, 0.0652], ["B", 0.3431, 0.921, 0.1164], ["O", 0.7039, 0.1581, 0.1478], ["O", 0.7614, 0.7261, 0.9299], ["O", 0.4046, 0.9822, 0.2053], ["Ta", 0.1876, 0.1992, 0.61], ["O", 0.908, 0.4423, 0.4486], ["Ta", 0.0655, 0.3441, 0.1593], ["Ta", 0.2577, 0.3942, 0.383], ["O", 0.0203, 0.3141, 0.3196], ["O", 0.9152, 0.3951, 0.8543], ["O", 0.6527, 0.7376, 0.1414], ["O", 0.9462, 0.2599, 0.0712], ["O", 0.3263, 0.8282, 0.8023], ["O", 0.9169, 0.937, 0.5913], ["O", 0.1592, 0.201, 0.1158], ["Ta", 0.9086, 0.8378, 0.9787], ["B", 0.2139, 0.823, 0.8247], ["O", 0.8227, 0.6207, 0.2695], ["O", 0.088, 0.1829, 0.8918], ["O", 0.0776, 0.3374, 0.6304], ["B", 0.5175, 0.998, 0.2013], ["O", 0.2798, 0.8066, 0.567], ["O", 0.2922, 0.2733, 0.7126], ["O", 0.5065, 0.3464, 0.744], ["O", 0.5125, 0.7254, 0.9483], ["Ta", 0.6668, 0.0984, 0.9921], ["O", 0.0043, 0.9549, 0.9308], ["O", 0.8346, 0.0038, 0.3084], ["O", 0.4346, 0.6013, 0.2273], ["O", 0.5109, 0.6834, 0.4561], ["O", 0.9383, 0.803, 0.1389], ["O", 0.5398, 0.1861, 0.9372], ["Ta", 0.8368, 0.5471, 0.889], ["O", 0.5802, 0.4566, 0.5061], ["Ta", 0.4818, 0.5353, 0.3714], ["O", 0.7965, 0.514, 0.0496], ["Ta", 0.1081, 0.5062, 0.6586], ["O", 0.9673, 0.6525, 0.9529], ["O", 0.3281, 0.2571, 0.9564], ["O", 0.6162, 0.9554, 0.885], ["O", 0.8604, 0.62, 0.7393], ["O", 0.6783, 0.8531, 0.4647], ["Ta", 0.6338, 0.826, 0.9859], ["Ta", 0.6013, 0.7592, 0.5787], ["Ta", 0.9951, 0.9766, 0.7391], ["Ta", 0.6878, 0.5723, 0.155], ["O", 0.7386, 0.2946, 0.3591], ["B", 0.8162, 0.6743, 0.3801], ["O", 0.2235, 0.2486, 0.4576], ["O", 0.1745, 0.7512, 0.9063], ["O", 0.1425, 0.8943, 0.7561], ["O", 0.1071, 0.4701, 0.4441], ["O", 0.5724, 0.966, 0.0979], ["Ta", 0.0082, 0.6843, 0.242], ["O", 0.2807, 0.0492, 0.5845], ["Ta", 0.8141, 0.9363, 0.4629], ["O", 0.115, 0.7275, 0.3654]]}, "run_times": ["r²SCAN and HSE06 on the channel's crystal in our DFT code (4 atoms): 11 s on 16 vCPUs (Intel Xeon).", "melt, quench and vibrations of the glass with PET-MAD, 6 runs (99 atoms): 1,955 to 2,280 s each on 4 vCPUs (AMD EPYC).", "r²SCAN relaxation of the glass in our DFT code, 6 runs (99 atoms): 195 to 463 s each on 16 vCPUs (AMD EPYC).", "levels of the glass in our DFT code, once with HSE06 and twice with dielectric-dependent PBE0, 6 runs (99 atoms): 195 to 840 s each on 16 vCPUs (AMD EPYC, Intel Xeon).", "melt and quench of the insulator on the channel with PET-MAD, 10 runs (276 atoms): 813 to 1,658 s each on 16 vCPUs (AMD EPYC, Intel Xeon).", "r²SCAN relaxation of the stack in our DFT code, 10 runs (366 atoms): 414 to 846 s each on 16 vCPUs (Intel Xeon)."]}